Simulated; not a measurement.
{"formula": "Hg4BeSe5", "space_group": "I-4", "property": "Raman spectrum", "method": {"name": "harmonic modes at Γ, from force constants by displacements in r²SCAN+rVV10, and Born charges and Raman tensors by perturbation theory in r²SCAN, with Placzek's formula for a powder's areas at 532 nm and 300 K, off resonance", "program": "The DFT code, with our own scripts for the modes, their symmetries and their areas", "known_error": "In our tests on 40 insulators, half of 110 measured Raman lines were met within 1.4%, and nine in ten within 7%."}, "notes": ["Strongest means of largest area. Widths aren't calculated, and a narrow line may stand taller.", "Only a few kinds of bond are examined in naming a mode's motion, so it may also stretch others.", "The values leave out spin–orbit coupling.", "The remaining notes are on the crystal's structure and ground state.", "With spin–orbit coupling a gap in r²SCAN+rVV10 is usually too narrow, so it needn't be nearer the real one than the gap without."], "caution": "Some of these results are doubtful; see the notes after them.", "values": {"lines_allowed_by_symmetry": 20, "strongest_line_cm-1": null, "strongest_line_percent_of_area": null, "strongest_line_efficiency_1e-9_per_cm_per_sr": null, "total_efficiency_1e-9_per_cm_per_sr": null, "lines": [{"frequency_cm-1": 22, "symmetry": "A", "area_percent_of_strongest": null, "kinetic_energy_and_motion": "Hg 89%"}, {"frequency_cm-1": 25, "symmetry": "B", "area_percent_of_strongest": null, "kinetic_energy_and_motion": "Hg 86%"}, {"frequency_cm-1": 25, "symmetry": "E", "area_percent_of_strongest": null, "kinetic_energy_and_motion": "Hg 87%"}, {"frequency_cm-1": 27, "symmetry": "A", "area_percent_of_strongest": null, "kinetic_energy_and_motion": "Hg 85%"}, {"frequency_cm-1": 48, "symmetry": "E", "area_percent_of_strongest": null, "kinetic_energy_and_motion": "Hg 79%, Se 20%"}, {"frequency_cm-1": 51, "symmetry": "B", "area_percent_of_strongest": null, "kinetic_energy_and_motion": "Hg 83%, Se 16%"}, {"frequency_cm-1": 89, "symmetry": "A", "area_percent_of_strongest": null, "kinetic_energy_and_motion": "Hg 98%"}, {"frequency_cm-1": 111, "symmetry": "E", "area_percent_of_strongest": null, "kinetic_energy_and_motion": "Se 59%, Hg 39%; stretches Hg–Se"}, {"frequency_cm-1": 122, "symmetry": "B", "area_percent_of_strongest": null, "kinetic_energy_and_motion": "Se 58%, Hg 40%; stretches Hg–Se"}, {"frequency_cm-1": 158, "symmetry": "A", "area_percent_of_strongest": null, "kinetic_energy_and_motion": "Se 85%; turns BeSe₄ groups"}, {"frequency_cm-1": 160, "symmetry": "E", "area_percent_of_strongest": null, "kinetic_energy_and_motion": "Se 92%; turns BeSe₄ groups"}, {"frequency_cm-1": 160, "symmetry": "B", "area_percent_of_strongest": null, "kinetic_energy_and_motion": "Se 92%; stretches Hg–Se"}, {"frequency_cm-1": 165, "symmetry": "E", "area_percent_of_strongest": null, "kinetic_energy_and_motion": "Se 90%; stretches Hg–Se"}, {"frequency_cm-1": 171, "symmetry": "B", "area_percent_of_strongest": null, "kinetic_energy_and_motion": "Se 95%; bends BeSe₄ groups"}, {"frequency_cm-1": 177, "symmetry": "B", "area_percent_of_strongest": null, "kinetic_energy_and_motion": "Se 88%; bends BeSe₄ groups"}, {"frequency_cm-1": 186, "symmetry": "A", "area_percent_of_strongest": null, "kinetic_energy_and_motion": "Se 90%; bends BeSe₄ groups"}, {"frequency_cm-1": 187, "symmetry": "E", "area_percent_of_strongest": null, "kinetic_energy_and_motion": "Se 88%; stretches Hg–Se"}, {"frequency_cm-1": 191, "symmetry": "A", "area_percent_of_strongest": null, "kinetic_energy_and_motion": "Se 96%; stretches Be–Se symmetrically"}, {"frequency_cm-1": 437, "symmetry": "B", "area_percent_of_strongest": null, "kinetic_energy_and_motion": "Be 94%; stretches Be–Se antisymmetrically"}, {"frequency_cm-1": 450, "symmetry": "E", "area_percent_of_strongest": null, "kinetic_energy_and_motion": "Be 94%; stretches Be–Se antisymmetrically"}], "optical_modes_by_where_symmetry_allows_them": {"Raman": "6A", "Raman and infrared": "7B + 7E"}, "mean_electronic_permittivity": null}, "structure": {"cell": {"a": 9.336, "c": 5.957}, "sites": [["Hg", "8g", 0.1011, 0.2874, 0.4983], ["Be", "2a", 0, 0, 0], ["Se", "2c", 0, 0.5, 0.25], ["Se", "8g", 0.0843, 0.8201, 0.789]], "relaxed_in": "r²SCAN+rVV10", "starting_structure": "a calculated one, made by putting other elements into a structure from the Materials Project or the Crystallography Open Database and relaxing it with the learned potential PET-OMat"}, "ground_state": {"method": "r²SCAN+rVV10", "program": "dft", "energy_above_hull_meV_per_atom": 35, "magnetic_order": "none"}, "notes_on_the_results": {"notes": ["In r²SCAN+rVV10 the crystal has almost no gap, so any laser would be in resonance.", "In r²SCAN+rVV10 the least direct gap is only 0.12 eV, under our limit of 0.3 eV, below which the response to a field may not be converged.", "In r²SCAN+rVV10 the least direct gap is only 0.12 eV, under our limit of 0.7 eV, below which a response of third order depends strongly on the gap, and may not be converged. So the lines' areas, the permittivity and any longitudinal frequency are unsettled, and nothing that rests on them counts as a value.", "Its lines under 50 cm⁻¹ aren't counted among the strongest, in the shares or in the efficiencies. They lie close to the laser's own line, and their areas go nearly as the inverse square of an unsure frequency. As calculated, and in percent of the strongest line above 50 cm⁻¹, those areas are 18 at 22, 4 at 25, 108 at 25, 20 at 27 and 87 at 48 cm⁻¹.", "By the unsettled areas, the line of largest area above 50 cm⁻¹, at 450 cm⁻¹ and of symmetry E, has an efficiency of 58933 × 10⁻⁹ per cm and steradian, and 31% of the area of all the transverse lines above 50 cm⁻¹. Together, they have 190290 × 10⁻⁹ per cm and steradian.", "The line at 437 cm⁻¹ is 98% as strong as the strongest, so a small error could make them change places.", "For the three strongest lines above 50 cm⁻¹ by the unsettled areas, the sites with at least 15% of the kinetic energy are: Be (94%) in the E line at 450 cm⁻¹; Be (94%) in the B line at 437 cm⁻¹; Hg (83%) and Se2 (16%) in the B line at 51 cm⁻¹. An element's sites are numbered in the structure's order.", "With a least direct gap of only 0.12 eV in r²SCAN+rVV10, the Raman strengths are rough, and in our test a gap of 1.2 eV gave ZnO the wrong strongest line. They grow fast as a gap narrows, so any error in the gap shows in them, and a laser of 2.33 eV that is near the real gap, or above it, gives other strengths, by resonance.", "Polar modes are given at their transverse frequencies, with only the Raman area that is scattered within about 15 cm⁻¹ of those. Their longitudinal and oblique waves scatter at other frequencies, up to 459 cm⁻¹, and are left out of the lines, the total and the shares.", "A separate calculation of its harmonic spectrum, by frozen waves, found no imaginary mode at its own wavevectors.", "The remaining notes are on the crystal's structure and ground state.", "In r²SCAN+rVV10, a gap as narrow as this crystal's is often half the real one, or less."]}, "run_times": {"this_property": ["r²SCAN+rVV10 finite-difference Γ-point phonons with their ground state (10 atoms, 160 k-points): 3.5 min on 16 vCPUs (AMD EPYC).", "r²SCAN+rVV10 finite-difference Γ-point phonons with their ground state (10 atoms, 640 k-points): 11 min on 16 vCPUs (AMD EPYC).", "r²SCAN DFPT permittivity and Born charges with their ground state (10 atoms, 160 k-points, 10×10×10 k-mesh for the density and further k-points of its own for the field's response): 3.4 min on 16 vCPUs (AMD EPYC).", "r²SCAN DFPT Raman tensors and χ⁽²⁾ with their ground state (10 atoms, 4×4×4 k-mesh, 8×8×8 k-mesh for the density and further k-points of its own for the field's response): 25 min on 16 vCPUs (AMD EPYC).", "Together these used 11 vCPU-hours."]}}